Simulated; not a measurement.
{"formula": "GdNiZn", "space_group": "P-62m", "property": "plasma frequency and Fermi velocity", "method": {"name": "r²SCAN", "program": "The DFT code and BoltzTraP2 26.3.1", "known_error": "In our tests on 28 metals, its plasma frequencies missed the measured ones by 13% in the median and were mostly too high, most of all in the magnets Fe and FeSn, at 1.7 and 2.6 times the measured."}, "notes": ["BoltzTraP2 interpolated the bands from 795 irreducible k-points. The sums over the Fermi surface are at 300 K, without spin–orbit coupling, averaged over magnetic domains. The plasma frequency is Drude's, unscreened. All electrons are taken to have one mean free path λ, which isn't calculated. Correlations that make electrons heavier are left out.", "These are the figures of the magnetic order that is given, and can change much with that order.", "The remaining notes are on the crystal's structure and ground state.", "r²SCAN can choose the wrong magnetic order in a metal."], "caution": "The crystal's structure or ground state is in some doubt; see the notes after the results.", "values": {"plasma_frequency_eV": 2.84, "rms_fermi_velocity_1e5_m_per_s": 2.83, "resistivity_times_mean_free_path_1e-16_ohm_m2": 19.1, "lowest_plasma_frequency_eV": 2.41, "highest_plasma_frequency_eV": 3.54, "resistivity_times_mean_free_path_along_best_axis_1e-16_ohm_m2": 13.4, "resistivity_times_mean_free_path_along_worst_axis_1e-16_ohm_m2": 24.4}, "structure": {"cell": {"a": 7.026, "c": 3.762}, "sites": [["Gd", "3f", 0.4125, 0, 0], ["Ni", "1a", 0, 0, 0], ["Ni", "2d", "1/3", "2/3", 0.5], ["Zn", "3g", 0.7632, 0, 0.5]], "relaxed_in": "r²SCAN", "starting_structure": "a calculated one from the Open Quantum Materials Database"}, "ground_state": {"method": "r²SCAN", "program": "dft", "energy_above_hull_meV_per_atom": 6, "magnetic_order": "antiferromagnetic", "kind_of_order_is_decided_in_this_method": false}, "notes_on_the_results": {"notes": ["The plasma frequency is 2.41 eV in the ab plane and 3.54 along c, with a root mean square of 2.84. On their own k-mesh, these sums have 0.69 states per eV and atom at the Fermi level.", "The resistivity times λ is 24.4 × 10⁻¹⁶ Ω m² in the ab plane and 13.4 along c, with a harmonic mean of 19.1.", "The remaining notes are on the crystal's structure and ground state.", "The magnetic order is undecided, since the lowest states are too close to rank with confidence."]}, "run_times": {"this_property": ["r²SCAN single point with band energies, 12 runs (18 atoms, 384 k-points, spin-polarised): from 2.0 min (bands at 48 k-points) to 5.3 min (bands at 298 k-points) on 16 vCPUs (AMD EPYC), summing to 41 min.", "BoltzTraP2, band interpolation and Boltzmann transport, 4 runs (18 atoms): from 4 s (16 bands, 48 irreducible k-points) to 10 s (18 bands, 795 irreducible k-points) on 4 vCPUs, summing to 25 s.", "Together these used 11 vCPU-hours."]}}